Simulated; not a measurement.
{"material": "amorphous Ti₀.₈Mg₀.₂O₁.₅₄N₀.₁₇ on 4H-SiC", "family": "amorphous insulators on GaN and silicon carbide", "design": {"channel": "4H-SiC", "host": "Ti", "guest": "Mg", "share": 0.2, "nitrogen": 0.1}, "what": "one cell of amorphous Ti₀.₈Mg₀.₂O₁.₅₄N₀.₁₇", "formula": "Mg8Ti32N6O63", "method": "Quenched from the melt with the learned potential PET-MAD, which also gave the vibrations, and relaxed with its cell in r²SCAN (our DFT code). The gap with vibrations is from one snapshot, so its difference from the gap at rest is noisy. A gap is at Γ. It passes over one filled level for every 20 anions, and up to as many empty ones that are spread over fewer than ten atoms. The optical permittivity is from r²SCAN in VASP.", "check_against_measurements": {"summary": "Barriers for holes were compared with 18 photoemission values from three groups, mostly of simple oxides on GaN. A change of insulator within one group's values was 0.63 eV off, against 1.03 eV for predicting no change, but among the metal oxides alone it was hardly better than predicting no change. Barriers for electrons failed the same check (1.6 eV off, no better than no change), and oxynitrides, the interface's own dipole and the other properties are unchecked.", "properties": {"barrier for holes": {"bar": "missed, with an error in a change of 0.63 eV, where 0.5 was allowed and predicting no change gives 1.03", "least_change_taken_as_resolved": "0.65 eV"}}, "failed": {"barrier for electrons": "an error in a change of 1.63 eV, against a bar of 0.50 and 1.60 for predicting no change"}}, "known_limit": "Against 12 measured cases on GaN and SiC, ten of this method's conduction edges were within about 0.8 eV, as often high as low. MgO's was about 3 eV too low, and that of an oxide of Al and Ti 1.5 eV too high. So a change in the barrier for electrons between insulators was no better than predicting none.", "caveats": ["By our own rule, a cell is partly crystallised if its cations' strongest Bragg peak is over half a perfect crystal's. Glassy ones have 0.15 to 0.4 of it, and some lie between.", "The hybrid's gaps of these glasses can miss those of real films by about 2 eV either way. Silica's is 9.9 eV against a measured 8.9 (Afanas'ev and Stesmans, 2000), and MgO's barriers on GaN are 2.3 eV for holes and 0.1 for electrons, against a measured 1.2 and 2.8 (Supardan and colleagues, 2019)."], "quench_ps": 14.7, "partly_crystallised": false, "gap_ev": {"r2scan": 3.004, "hse06": 4.08, "dielectric_dependent_pbe0": 4.398, "dielectric_dependent_pbe0_with_vibrations": 4.185}, "cations": {"Mg": {"anions_around": 5.75, "median_bond_angstrom": 2.104}, "Ti": {"anions_around": 5.469, "median_bond_angstrom": 1.938}}, "largest_force_left_ev_angstrom": 0.056, "structure_from_learned_potential": {"lattice_angstrom": [[10.953, 0.0, 0.0], [0.0, 10.953, 0.0], [0.0, 0.0, 10.953]], "sites_fractional": [["Mg", 0.1522, 0.1122, 0.5599], ["O", 0.2372, 0.2059, 0.6877], ["O", 0.5004, 0.8257, 0.7209], ["Ti", 0.1157, 0.5368, 0.3006], ["Ti", 0.2166, 0.3456, 0.7783], ["O", 0.2542, 0.1803, 0.4134], ["N", 0.3208, 0.0988, 0.1451], ["Ti", 0.7789, 0.2857, 0.0542], ["Ti", 0.8669, 0.4676, 0.2632], ["O", 0.5799, 0.7431, 0.1816], ["O", 0.4078, 0.3576, 0.4706], ["O", 0.8254, 0.1268, 0.3867], ["N", 0.7848, 0.4528, 0.1117], ["Ti", 0.4035, 0.3997, 0.2781], ["O", 0.2229, 0.8871, 0.1951], ["Ti", 0.8888, 0.9073, 0.0136], ["O", 0.91, 0.019, 0.8861], ["Ti", 0.5789, 0.8241, 0.0351], ["O", 0.8519, 0.475, 0.5746], ["O", 0.1996, 0.9435, 0.4791], ["O", 0.005, 0.8455, 0.3025], ["O", 0.392, 0.8932, 0.9841], ["O", 0.9473, 0.9638, 0.4798], ["Ti", 0.4392, 0.4442, 0.613], ["Ti", 0.6998, 0.2318, 0.3431], ["O", 0.6037, 0.2224, 0.4751], ["Ti", 0.9312, 0.0169, 0.3061], ["O", 0.9308, 0.776, 0.8637], ["O", 0.7291, 0.8663, 0.3504], ["O", 0.8356, 0.9068, 0.6822], ["N", 0.4252, 0.0911, 0.593], ["Ti", 0.037, 0.3914, 0.0399], ["Ti", 0.1965, 0.6448, 0.6799], ["Ti", 0.489, 0.1154, 0.1716], ["Ti", 0.3776, 0.809, 0.8344], ["Mg", 0.2403, 0.0262, 0.311], ["Mg", 0.0952, 0.2687, 0.3545], ["O", 0.7023, 0.71, 0.6176], ["O", 0.3008, 0.3438, 0.1666], ["O", 0.7402, 0.5996, 0.2905], ["O", 0.5786, 0.4438, 0.9307], ["Mg", 0.6117, 0.1585, 0.6368], ["O", 0.4838, 0.2209, 0.0334], ["O", 0.5561, 0.8403, 0.4926], ["Ti", 0.7387, 0.8651, 0.5251], ["Mg", 0.722, 0.0514, 0.8459], ["O", 0.503, 0.7102, 0.9226], ["O", 0.022, 0.0642, 0.6846], ["O", 0.0646, 0.1015, 0.286], ["Mg", 0.3699, 0.9123, 0.5715], ["Ti", 0.004, 0.3981, 0.5844], ["O", 0.9637, 0.5973, 0.3235], ["Ti", 0.3081, 0.2364, 0.0259], ["O", 0.9928, 0.2312, 0.5226], ["N", 0.279, 0.4789, 0.6839], ["Ti", 0.8765, 0.6448, 0.9497], ["O", 0.2961, 0.5271, 0.3314], ["O", 0.7016, 0.227, 0.9179], ["O", 0.0336, 0.5781, 0.6663], ["O", 0.4738, 0.5818, 0.497], ["Ti", 0.0719, 0.8305, 0.4857], ["Ti", 0.4249, 0.1787, 0.4472], ["O", 0.1485, 0.6409, 0.1677], ["O", 0.8736, 0.9948, 0.1476], ["O", 0.5425, 0.1096, 0.8045], ["O", 0.9105, 0.7497, 0.0957], ["O", 0.561, 0.96, 0.1515], ["Ti", 0.5371, 0.7054, 0.6087], ["Ti", 0.3684, 0.1065, 0.7518], ["N", 0.9374, 0.265, 0.0004], ["O", 0.9935, 0.535, 0.9603], ["O", 0.4602, 0.0245, 0.3441], ["O", 0.086, 0.8957, 0.0171], ["O", 0.0482, 0.3385, 0.742], ["Ti", 0.866, 0.6223, 0.6384], ["O", 0.7001, 0.193, 0.1757], ["Ti", 0.3336, 0.6646, 0.4229], ["Mg", 0.9564, 0.191, 0.8218], ["O", 0.3273, 0.7292, 0.5915], ["Ti", 0.5491, 0.8719, 0.3132], ["N", 0.0352, 0.4013, 0.2191], ["Ti", 0.9753, 0.9108, 0.754], ["O", 0.7006, 0.6608, 0.0066], ["O", 0.0854, 0.8099, 0.6552], ["O", 0.1011, 0.4295, 0.4569], ["O", 0.4963, 0.2475, 0.2832], ["Ti", 0.5459, 0.2815, 0.8705], ["O", 0.2484, 0.7003, 0.8246], ["O", 0.3686, 0.273, 0.8547], ["Ti", 0.6532, 0.5723, 0.1577], ["O", 0.8925, 0.7388, 0.5098], ["O", 0.537, 0.3318, 0.7006], ["O", 0.7062, 0.0215, 0.5534], ["O", 0.7909, 0.365, 0.3649], ["Ti", 0.6177, 0.5842, 0.8638], ["O", 0.7841, 0.584, 0.8041], ["O", 0.7117, 0.904, 0.9651], ["Mg", 0.8542, 0.7367, 0.3201], ["O", 0.1829, 0.3538, 0.9553], ["O", 0.8005, 0.1665, 0.7055], ["Ti", 0.8765, 0.0995, 0.573], ["O", 0.4026, 0.7803, 0.3358], ["O", 0.2289, 0.1051, 0.937], ["O", 0.306, 0.9483, 0.7574], ["Ti", 0.089, 0.7924, 0.1592], ["O", 0.5255, 0.5725, 0.72], ["O", 0.5193, 0.4868, 0.2015], ["Ti", 0.249, 0.9741, 0.0414], ["O", 0.1588, 0.6884, 0.4361]]}, "structure_after_r2scan": {"lattice_angstrom": [[10.571, 0.038, 0.23], [0.038, 11.067, 0.104], [0.23, 0.104, 11.174]], "sites_fractional": [["Mg", 0.1644, 0.1153, 0.5666], ["O", 0.2256, 0.205, 0.707], ["O", 0.4901, 0.8191, 0.7154], ["Ti", 0.118, 0.5334, 0.292], ["Ti", 0.2054, 0.3463, 0.7889], ["O", 0.253, 0.1821, 0.4146], ["N", 0.3238, 0.105, 0.1484], ["Ti", 0.7608, 0.2922, 0.0492], ["Ti", 0.8612, 0.4677, 0.2675], ["O", 0.5865, 0.7467, 0.1789], ["O", 0.4082, 0.3542, 0.4758], ["O", 0.825, 0.1292, 0.3834], ["N", 0.7907, 0.4526, 0.1162], ["Ti", 0.4037, 0.3952, 0.2807], ["O", 0.2339, 0.8893, 0.1982], ["Ti", 0.9034, 0.9168, 0.0142], ["O", 0.9108, 0.0222, 0.8793], ["Ti", 0.5778, 0.8256, 0.0351], ["O", 0.8503, 0.4762, 0.5729], ["O", 0.1999, 0.9444, 0.4809], ["O", 0.0064, 0.848, 0.3017], ["O", 0.4025, 0.8954, 0.9851], ["O", 0.929, 0.9564, 0.4773], ["Ti", 0.4412, 0.4399, 0.6105], ["Ti", 0.6953, 0.2316, 0.3407], ["O", 0.6032, 0.2098, 0.4776], ["Ti", 0.9282, 0.0146, 0.3033], ["O", 0.9551, 0.7892, 0.8788], ["O", 0.7306, 0.8688, 0.3473], ["O", 0.8299, 0.8738, 0.6906], ["N", 0.4083, 0.0914, 0.6008], ["Ti", 0.0189, 0.3959, 0.0452], ["Ti", 0.1978, 0.6411, 0.6854], ["Ti", 0.4988, 0.1201, 0.1717], ["Ti", 0.3756, 0.8064, 0.8404], ["Mg", 0.247, 0.0257, 0.3157], ["Mg", 0.0932, 0.2661, 0.3548], ["O", 0.7008, 0.7039, 0.5977], ["O", 0.2973, 0.3428, 0.1761], ["O", 0.7337, 0.5997, 0.2906], ["O", 0.6034, 0.4382, 0.9177], ["Mg", 0.6068, 0.1505, 0.6387], ["O", 0.4902, 0.231, 0.0354], ["O", 0.5484, 0.8411, 0.4919], ["Ti", 0.7473, 0.8645, 0.5223], ["Mg", 0.7165, 0.0458, 0.8477], ["O", 0.5066, 0.7108, 0.9209], ["O", 0.015, 0.0539, 0.6663], ["O", 0.067, 0.0985, 0.2891], ["Mg", 0.3678, 0.9088, 0.5818], ["Ti", 0.0066, 0.4026, 0.5833], ["O", 0.9627, 0.5967, 0.3178], ["Ti", 0.3105, 0.2421, 0.0319], ["O", 0.9938, 0.2357, 0.5222], ["N", 0.2765, 0.4752, 0.6875], ["Ti", 0.8833, 0.6584, 0.9533], ["O", 0.3009, 0.5272, 0.3308], ["O", 0.706, 0.2189, 0.91], ["O", 0.0354, 0.5739, 0.6584], ["O", 0.4739, 0.5768, 0.4982], ["Ti", 0.07, 0.8292, 0.4826], ["Ti", 0.4248, 0.173, 0.454], ["O", 0.1573, 0.6435, 0.1646], ["O", 0.8772, 0.9998, 0.1466], ["O", 0.5353, 0.1074, 0.8066], ["O", 0.9108, 0.7553, 0.1015], ["O", 0.5601, 0.9627, 0.1527], ["Ti", 0.5312, 0.7005, 0.6019], ["Ti", 0.3576, 0.1037, 0.7673], ["N", 0.9251, 0.2673, 0.0019], ["O", 0.9949, 0.5403, 0.9578], ["O", 0.4608, 0.0268, 0.3466], ["O", 0.0955, 0.906, 0.0272], ["O", 0.035, 0.3408, 0.7451], ["Ti", 0.8662, 0.6256, 0.6292], ["O", 0.6984, 0.1908, 0.1739], ["Ti", 0.3327, 0.6628, 0.4188], ["Mg", 0.9302, 0.2002, 0.8228], ["O", 0.3216, 0.7227, 0.5859], ["Ti", 0.5506, 0.8745, 0.3144], ["N", 0.0342, 0.4004, 0.2188], ["Ti", 0.9733, 0.9043, 0.7485], ["O", 0.7044, 0.6558, 0.0042], ["O", 0.0831, 0.8029, 0.6502], ["O", 0.1018, 0.4312, 0.4496], ["O", 0.5007, 0.2469, 0.2879], ["Ti", 0.5498, 0.285, 0.8615], ["O", 0.247, 0.6976, 0.8257], ["O", 0.3687, 0.2825, 0.8596], ["Ti", 0.6539, 0.5762, 0.157], ["O", 0.9013, 0.7357, 0.5004], ["O", 0.5433, 0.3279, 0.6968], ["O", 0.7064, 0.0133, 0.5627], ["O", 0.7809, 0.364, 0.3698], ["Ti", 0.6235, 0.5885, 0.857], ["O", 0.7933, 0.6117, 0.7984], ["O", 0.7156, 0.9023, 0.9666], ["Mg", 0.8525, 0.7375, 0.3021], ["O", 0.1739, 0.3517, 0.9642], ["O", 0.7936, 0.1616, 0.6995], ["Ti", 0.8794, 0.1047, 0.5664], ["O", 0.4051, 0.7781, 0.3317], ["O", 0.2453, 0.1085, 0.9403], ["O", 0.2966, 0.9458, 0.771], ["Ti", 0.0982, 0.7952, 0.1634], ["O", 0.5303, 0.5705, 0.7187], ["O", 0.5196, 0.4812, 0.1931], ["Ti", 0.2606, 0.9801, 0.0491], ["O", 0.158, 0.6939, 0.423]]}, "run_times": ["r²SCAN and HSE06 on the channel's crystal in our DFT code (8 atoms): 8 s on 16 vCPUs (Intel Xeon).", "melt, quench and vibrations of the glass with PET-MAD, 6 runs (109 atoms): 1,900 to 3,151 s each on 4 vCPUs (AMD EPYC).", "r²SCAN relaxation of the glass in our DFT code, 6 runs (109 atoms): 133 to 521 s each on 16 vCPUs (AMD EPYC, Intel Xeon).", "levels of the glass in our DFT code, once with HSE06 and twice with dielectric-dependent PBE0, 6 runs (109 atoms): 459 to 839 s each on 16 vCPUs (AMD EPYC, Intel Xeon).", "melt and quench of the insulator on the channel with PET-MAD, 10 runs (288 atoms): 642 to 1,975 s each on 16 vCPUs (AMD EPYC, Intel Xeon).", "r²SCAN relaxation of the stack in our DFT code, 10 runs (384 atoms): 192 to 685 s each on 16 vCPUs (AMD EPYC, Intel Xeon)."]}